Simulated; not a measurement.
{"formula": "Y4GeO8", "space_group": "Pnma", "property": "point defect", "of": {"defect": "Al on Ge's site"}, "method": {"name": "HSE06 supercell at one k-point, with the atoms held where r²SCAN left them after a search in PBEsol, and corrected for its size", "program": "VASP 6.6.1, with our DFT code for the band gap and the permittivities, and pydefect 0.10.1 for the correction"}, "notes": ["Charges from +1 to −1 were calculated, in a supercell of 104 atoms whose images lie 8.9 Å apart. There, at one mean-value k-point, away from Γ, VASP relaxed nine defect structures with PBEsol, and then, with r²SCAN, the best at each charge that the defect held. A relaxation stops, often at its first step in the second functional, once it is predicted to gain under 4 meV more in the first or 8 meV in the second, and that gain is counted. One that runs out of steps may have up to 50 meV left. The size correction (after Kumagai and Oba) uses a static permittivity of 11.3 to 15.3 by axis.", "Only the nearest neighbours are listed, so longer bonds may be left out.", "The remaining notes are on the crystal's structure and ground state.", "The gap in r²SCAN is typically 20 to 30% too narrow, by our tests."], "caution": "Some of these results are doubtful; see the notes after them.", "values": {"host_band_gap_eV": 5.0, "stable_charges": null, "transition_levels": [{"charges": "0/-1", "above_valence_band_eV": null, "below_conduction_band_eV": null}]}, "structure": {"cell": {"a": 18.201, "b": 7.098, "c": 5.438}, "sites": [["Y", "4c", 0.0202, 0.25, 0.0251], ["Y", "4c", 0.2157, 0.25, 0.0289], ["Y", "8d", 0.0975, 0.0067, 0.531], ["Ge", "4c", 0.3205, 0.25, 0.491], ["O", "4c", 0.1215, 0.25, 0.2767], ["O", "4c", 0.1214, 0.25, 0.7764], ["O", "4c", 0.3356, 0.25, 0.8132], ["O", "4c", 0.4016, 0.25, 0.3114], ["O", "8d", 0.0095, 0.5258, 0.2575], ["O", "8d", 0.2261, 0.5557, 0.8645]], "relaxed_in": "r²SCAN", "starting_structure": "a guess, made by putting other elements into another crystal's structure, and relaxing or resizing it with learned potentials"}, "ground_state": {"method": "r²SCAN", "program": "our DFT code", "energy_above_hull_meV_per_atom": 0, "magnetic_order": "none"}, "notes_on_the_results": {"notes": ["VASP then ran HSE06 on three of the defect's structures and on the perfect cell, with the atoms held. Those are the states that were stable in r²SCAN or might become so, and the hybrid hasn't tested any other charge. The valence-band top is the perfect cell's highest level, moved by r²SCAN's step from its k-point to the true top, and the gap of 5.0 eV is HSE06's by our DFT code.", "The study in r²SCAN has these doubts. A hole traps itself beside it by 0.80 eV, and in the perfect crystal by 0.85 eV, so the defect hardly binds it, and the energy and levels at a charge of 0 aren't counted. The hybrid ran only on its structures, so a level beside a charge of 0 isn't settled here either.", "As the Fermi level rises through the gap, the defect's charge seems to go from 0 to −1. (0/−1) isn't settled: at a charge of 0, the study in r²SCAN, with self-interaction taken out, traps its hole, and the hybrid binds it less than that study does, and by under 0.6 eV if at all, on a structure from that study. It isn't known whether the defect can turn positive.", "Counting from the valence-band top, the study from r²SCAN's energies, in the same gap, has (0/−1) at 0.79 eV. That study's energy at a charge of 0 isn't plain r²SCAN's, whose self-interaction tends to spread a carrier. The trapped hole's energy is taken from its orbital, as calculated in the same structure without that carrier. Not all of that study's levels are settled.", "At a charge of −1, it has 4 O at 1.77 Å, where Ge had 4 O at 1.77 Å.", "With self-interaction taken out, the study in r²SCAN traps a hole 0.79 eV from the valence-band top, at a charge of 0. Methods can differ by half an eV or more on such a carrier, even on one structure.", "These further numbers aren't settled. A state at a charge of 0 isn't counted, since a carrier is bound less than in r²SCAN with its self-interaction taken out. If it is counted, then by HSE06's own states, at 0 and −1, (0/−1) lies 0.38 eV above the valence-band top.", "No starting structure put a second hole into the first one's distortion, so a state with two may lie lower than any here, which would deepen its level or add one.", "HSE06 often makes so wide a gap too narrow, by a few tenths of an eV or, in the widest, by over 2 eV, so levels may lie further from one edge or both than is given, and one just inside the true gap may be missed."], "on_the_method": {"known_error": "Only two deep acceptors' levels were checked, which were 0.06 and 0.13 eV deeper than measured."}}, "run_times": {"this_property": ["Our DFT code, r²SCAN single point (52 atoms, 16 k-points): 28 s on 4 vCPUs (Intel Xeon).", "Our DFT code, HSE06 single point with band energies (52 atoms, 12 k-points, bands at 1 k-point): 2.0 min on 32 vCPUs (AMD EPYC).", "Our DFT code, r²SCAN single point with band energies (52 atoms, 24 k-points, bands at 4 k-points): 14 s on 16 vCPUs (AMD EPYC).", "Our DFT code, r²SCAN DFPT Γ-point phonons, permittivity and Born charges with their ground state (52 atoms, 16 k-points, further k-points of its own for the field's response): 5.3 min on 16 vCPUs (Intel Xeon).", "pydefect, finite-size charge corrections, 17 runs: 2 to 8 s each on 4 vCPUs, summing to 65 s.", "Its runs, timed or not, include those on the perfect crystal, and the semilocal search for the defect's structures."]}}